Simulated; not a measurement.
{"conductor": "Ta2Si (CuAl2 type)", "space_group": "I4/mcm (140)", "shape": "a free-standing (110) film with both faces ending in Ta that, as cut, lies 0.75 Å above the next layer, of Si", "atoms_in_the_bare_cut's_repeat": "Ta14Si8", "nominal_thickness_nm_at_r²SCAN's_lattice": 1.6, "series": ["The (110) films of Ta2Si (CuAl2 type) with both faces ending in Ta that, as cut, lies 0.75 Å above the next layer, of Si", "Conductors' bare films of about 1.8 nm in thickness"], "about": "The ballistic conductance counts the channels that are open along the current, with the atoms at rest. It's the most that this perfect periodic structure could pass, with ideal contacts, and isn't a resistivity: a real line conducts far less once it's longer than a mean free path, and roughness can scatter its surface's states most.", "method": "Plane-wave PAW DFT in VASP, in r²SCAN, PBEsol, RPBE and PBEsol+SOC, at 450 eV, with the datasets Si and Ta_pv, about 15 Å of vacuum and no dipole correction. The structure is r²SCAN's, and in PBEsol and RPBE it's scaled evenly to that method's own bulk volume, without being relaxed again. PBEsol+SOC adds spin–orbit coupling to PBEsol's converged potential, without further self-consistency. The self-consistent run, which gives the work function, has a Gaussian smearing of 0.06 eV, and k-points that span 60 Å or more. In its fixed potential we took the bands and their slopes at 108 k-points in r²SCAN. Our own script then continued each level linearly across its cell of that mesh, found the chemical potential at 300 K, and averaged the number of open channels over the electrons' energies. The bulk's values are calculated likewise, along the same direction. The nominal thickness is that of a layer that holds the conductor's atoms at the bulk's mean volume for an atom. The excess energy is at 0 K, over as much of the bulk crystal as its atoms make, with the rest as diamond Si. That is a lower bound, as the conductor may form a richer compound before it can stand beside that element. 1 fΩ m² is 10⁻¹⁵ Ω m², and one quantum is 77.5 µS.", "structure_found_by": "It's a flat cut through the crystal. It keeps r²SCAN's bulk lattice along its plane, in the shortest repeat. PBEsol relaxed all its atoms, both as cut and from a shaken start with no symmetry. The shaken one ended no lower, to within 7 meV, so r²SCAN then relaxed the other. Longer repeats and other packings weren't searched, so it needn't be the lowest form, and a real film might reconstruct or break up. r²SCAN's relaxation has 0.1 eV of smearing, and k-points that span 40 Å or more. With those it also tried a start with parallel moments and one with mixed signs. No moment of 0.1 μB stayed that lowers the cell by 3 meV, so the final runs start with no spin.", "tests": "Our sums gave free electrons' exact conductance within 1% in one, two and three dimensions, but they can miscount at a node or a small gap, usually upwards, unless the mesh there is very fine. Several metals' bulk conductances are within about 1% of those that a second code, our DFT code, gave by another method, and CoSi's and CuAl2's within 3%. A finer mesh moved most tested bulks' by at most about 1%. In seven films, of Cu, Ru, Mo, NiAl, MoP, CoSi and NbAs, a cutoff of 600 eV, 5 Å more vacuum, denser k-points or a finer mesh for the bands moved r²SCAN's conductance by at most 1.1%, its excess energy by 0.4% and its work function by 0.03 eV (0.7%). ", "lab_check": "The conductance hasn't been checked against measurements. The work functions missed our check, on 24 clean faces of ten elements, in films of 1.5 nm or more, against Derry, Kern and Worth's recommended values (as arXiv:1902.07811 quotes them). On average r²SCAN's were 0.28 eV (5.9%) off, PBEsol's 0.20 eV (4.2%) and RPBE's 0.41 eV (8.7%), mostly too low, where our mark was 5%. Their changes between faces were 38 to 43% off, against a mark of 35%, though about 89% had the right sign.", "results": {"r²SCAN": {"ballistic_conductance_along": {"[1-1-1]": {"in_quanta_of_2e2_over_h_per_nm_of_width": 10.1, "per_area_of_the_cross_section_per_fOhm_m2": 0.489, "the_bulk's_per_fOhm_m2": 0.457, "over_the_bulk's": 1.07, "quanta_with_the_chemical_potential_shifted_by_eV": {"-0.2": 10.8, "-0.1": 11.8, "+0.1": 8.59, "+0.2": 8.75}, "conductivity_over_the_bulk's_if_all_states_had_one_lifetime": 0.869}, "[001]": {"in_quanta_of_2e2_over_h_per_nm_of_width": 12.9, "per_area_of_the_cross_section_per_fOhm_m2": 0.626, "the_bulk's_per_fOhm_m2": 0.518, "over_the_bulk's": 1.21, "quanta_with_the_chemical_potential_shifted_by_eV": {"-0.2": 11.6, "-0.1": 13.2, "+0.1": 11.1, "+0.2": 9.97}, "conductivity_over_the_bulk's_if_all_states_had_one_lifetime": 1.04}}, "density_of_states_at_the_chemical_potential_per_eV_and_atom_of_the_conductor": 0.662, "the_bulk's_density_of_states": 0.48, "work_function_eV": 4.03, "excess_energy_eV_per_atom": 0.261, "excess_energy_per_nominal_surface_J_m2": 2.08}, "PBEsol": {"lengths_scaled_by": 0.9956, "ballistic_conductance_along": {"[1-1-1]": {"in_quanta_of_2e2_over_h_per_nm_of_width": 11.0, "per_area_of_the_cross_section_per_fOhm_m2": 0.536, "the_bulk's_per_fOhm_m2": 0.442, "over_the_bulk's": 1.21, "quanta_with_the_chemical_potential_shifted_by_eV": {"-0.2": 10.9, "-0.1": 11.5, "+0.1": 9.33, "+0.2": 8.15}, "conductivity_over_the_bulk's_if_all_states_had_one_lifetime": 0.989}, "[001]": {"in_quanta_of_2e2_over_h_per_nm_of_width": 13.0, "per_area_of_the_cross_section_per_fOhm_m2": 0.633, "the_bulk's_per_fOhm_m2": 0.501, "over_the_bulk's": 1.26, "quanta_with_the_chemical_potential_shifted_by_eV": {"-0.2": 11.0, "-0.1": 12.5, "+0.1": 11.6, "+0.2": 9.3}, "conductivity_over_the_bulk's_if_all_states_had_one_lifetime": 1.08}}, "density_of_states_at_the_chemical_potential_per_eV_and_atom_of_the_conductor": 0.75, "the_bulk's_density_of_states": 0.499, "work_function_eV": 4.07, "excess_energy_eV_per_atom": 0.265, "excess_energy_per_nominal_surface_J_m2": 2.14}, "RPBE": {"lengths_scaled_by": 1.009, "ballistic_conductance_along": {"[1-1-1]": {"in_quanta_of_2e2_over_h_per_nm_of_width": 10.3, "per_area_of_the_cross_section_per_fOhm_m2": 0.496, "the_bulk's_per_fOhm_m2": 0.443, "over_the_bulk's": 1.12, "quanta_with_the_chemical_potential_shifted_by_eV": {"-0.2": 10.5, "-0.1": 11.5, "+0.1": 8.71, "+0.2": 8.56}, "conductivity_over_the_bulk's_if_all_states_had_one_lifetime": 0.906}, "[001]": {"in_quanta_of_2e2_over_h_per_nm_of_width": 12.8, "per_area_of_the_cross_section_per_fOhm_m2": 0.617, "the_bulk's_per_fOhm_m2": 0.497, "over_the_bulk's": 1.24, "quanta_with_the_chemical_potential_shifted_by_eV": {"-0.2": 11.0, "-0.1": 12.6, "+0.1": 11.1, "+0.2": 9.56}, "conductivity_over_the_bulk's_if_all_states_had_one_lifetime": 1.08}}, "density_of_states_at_the_chemical_potential_per_eV_and_atom_of_the_conductor": 0.753, "the_bulk's_density_of_states": 0.529, "work_function_eV": 3.89, "excess_energy_eV_per_atom": 0.227, "excess_energy_per_nominal_surface_J_m2": 1.78}, "PBEsol+SOC": {"lengths_scaled_by": 0.9956, "ballistic_conductance_along": {"[1-1-1]": {"in_quanta_of_2e2_over_h_per_nm_of_width": 9.55, "per_area_of_the_cross_section_per_fOhm_m2": 0.465, "the_bulk's_per_fOhm_m2": 0.295, "over_the_bulk's": 1.58, "quanta_with_the_chemical_potential_shifted_by_eV": {"-0.2": 9.17, "-0.1": 9.19, "+0.1": 7.75, "+0.2": 5.83}, "conductivity_over_the_bulk's_if_all_states_had_one_lifetime": 1.12}, "[001]": {"in_quanta_of_2e2_over_h_per_nm_of_width": 11.1, "per_area_of_the_cross_section_per_fOhm_m2": 0.541, "the_bulk's_per_fOhm_m2": 0.324, "over_the_bulk's": 1.67, "quanta_with_the_chemical_potential_shifted_by_eV": {"-0.2": 9.76, "-0.1": 10.5, "+0.1": 9.46, "+0.2": 7.35}, "conductivity_over_the_bulk's_if_all_states_had_one_lifetime": 1.21}}, "density_of_states_at_the_chemical_potential_per_eV_and_atom_of_the_conductor": 0.786, "the_bulk's_density_of_states": 0.335}}, "agreement_on_the_conductance_per_area": {"[1-1-1]": {"range_across_methods_as_percent_of_their_mean": 14, "it_is": "above the bulk's in every method"}, "[001]": {"range_across_methods_as_percent_of_their_mean": 15, "it_is": "above the bulk's in every method"}}, "inside_the_film": {"about": "In r²SCAN. The shares of the conductance along [1-1-1] weigh each state by its projections on the atoms' spheres, which favour d orbitals.", "layers": 15, "spacings_of_the_top_layers_in_the_bulk_and_here_A": [[0.754, 0.204], [0.754, 1.025], [1.428, 1.294]], "percent_of_the_conductance_by_layer_from_the_top": [["Ta", 9.6], ["Si2", 2.3], ["Ta", 6.0], ["Ta2", 11.9], ["Ta", 5.9], ["Si2", 0.8], ["Ta", 7.0], ["Ta2", 13.3], ["Ta", 7.0], ["Si2", 0.8], ["Ta", 5.9], ["Ta2", 11.9], ["Ta", 5.9], ["Si2", 2.3], ["Ta", 9.5]]}, "structure_in_r²SCAN": {"repeat_A": [[5.0425, 0.0, 0.0], [-2.5071, 4.3751, 0.0]], "currents'_directions": {"[1-1-1]": [1.0, 0.0, 0.0], "[001]": [0.501, 0.865, 0.0]}, "atoms_A": [["Ta", -0.62, 3.281, 7.86], ["Si", 1.902, 3.281, 8.065], ["Si", -1.873, 5.469, 8.065], ["Ta", 0.648, 5.469, 9.09], ["Ta", 3.182, 4.001, 10.384], ["Ta", -1.885, 6.937, 10.384], ["Ta", 0.648, 5.469, 11.855], ["Si", -1.873, 5.469, 12.599], ["Si", 1.902, 3.281, 12.599], ["Ta", -0.62, 3.281, 13.402], ["Ta", -0.593, 6.188, 14.8], ["Ta", 1.889, 4.75, 14.8], ["Ta", -0.62, 3.281, 16.198], ["Si", 1.902, 3.281, 17.001], ["Si", -1.873, 5.469, 17.001], ["Ta", 0.648, 5.469, 17.745], ["Ta", 3.182, 4.001, 19.216], ["Ta", -1.885, 6.937, 19.216], ["Ta", 0.648, 5.469, 20.51], ["Si", -1.873, 5.469, 21.535], ["Si", 1.902, 3.281, 21.535], ["Ta", -0.62, 3.281, 21.74]]}, "run_times": ["r²SCAN relaxation of a bulk crystal, in VASP, 4 runs (2 to 6 atoms): 14 to 229 s each on 16 vCPUs (AMD EPYC, Intel Xeon).", "r²SCAN bands of a bulk crystal, in VASP (6 atoms): 368 s on 32 vCPUs (Intel Xeon).", "PBEsol relaxation of a bulk crystal, in VASP, 4 runs (2 to 6 atoms): 5 to 175 s each on 16 vCPUs (Intel Xeon).", "PBEsol bands of a bulk crystal, in VASP (6 atoms): 208 s on 32 vCPUs (Intel Xeon).", "RPBE relaxation of a bulk crystal, in VASP, 4 runs (2 to 6 atoms): 10 to 297 s each on 16 vCPUs (AMD EPYC, Intel Xeon).", "RPBE bands of a bulk crystal, in VASP (6 atoms): 155 s on 32 vCPUs (AMD EPYC).", "PBEsol bands with spin–orbit coupling of a bulk crystal, in VASP (6 atoms): 788 s on 32 vCPUs (Intel Xeon).", "PBEsol relaxation of a film, in VASP, 2 runs (22 atoms): 413 to 919 s each on 32 vCPUs (AMD EPYC, Intel Xeon).", "r²SCAN relaxation of a film, in VASP (22 atoms): 1,576 s on 32 vCPUs (Intel Xeon).", "r²SCAN single point of a film, in VASP, 2 runs (22 atoms): 1,424 to 3,309 s each on 32 vCPUs (AMD EPYC, Intel Xeon).", "r²SCAN bands of a film, in VASP (22 atoms): 2,109 s on 32 vCPUs (Intel Xeon).", "r²SCAN single point of a bulk crystal, in VASP, 2 runs (2 to 6 atoms): 27 to 329 s each on 16 vCPUs (AMD EPYC).", "PBEsol bands of a film, in VASP (22 atoms): 1,293 s on 32 vCPUs (Intel Xeon).", "PBEsol single point of a bulk crystal, in VASP, 2 runs (2 to 6 atoms): 9 to 186 s each on 16 vCPUs (Intel Xeon).", "RPBE bands of a film, in VASP (22 atoms): 1,062 s on 32 vCPUs (Intel Xeon).", "RPBE single point of a bulk crystal, in VASP, 2 runs (2 to 6 atoms): 9 to 182 s each on 16 vCPUs (AMD EPYC).", "PBEsol bands with spin–orbit coupling of a film, in VASP (22 atoms): 3,695 s on 32 vCPUs (AMD EPYC)."]}